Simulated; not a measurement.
{"formula": "Li8PuO6", "space_group": "R-3", "property": "relaxed structure and formation energy", "method": {"name": "r²SCAN", "program": "dft", "known_error": "On compounds of Pa to Cm in our tests, with or without rVV10, it missed over 50 measured formation enthalpies by 0.07 to 0.08 eV per atom and 147 volumes by 2.2% on average."}, "notes": ["The values with spin–orbit coupling rest on a further run, with no atom moved and the spins started along c. All the others leave it out. With Pa to Cm we haven't tested the coupling's effect on the formation energy against measurement, and it can differ much between functionals and between programs.", "The hull is built from a list of measured and predicted phases of these elements, in the same method. Most of those were relaxed by a learned potential and then loosely by DFT, which in a few left the potential's cell as it was.", "In our tests the cohesive energies of Th to Cm missed by up to 1 eV per atom.", "The density takes Pu's mass number as 244.", "A label such as Li1 counts that element's sites, in the structure's order.", "The formation energy is relative to bcc Li, distorted δ-Pu (not its usual form, antiferromagnetic in r²SCAN, unlike the real metal) and O₂ molecules.", "Our list of phases has no other structure of this formula, so none was compared.", "A partly filled 5f shell has several states in r²SCAN, and a calculation can end in one that is up to 0.1 eV per atom above the lowest, with another gap and another ranking of the magnetic orders.", "The moments on plutonium are the spins alone, without the orbital moment, which opposes the spin and is usually as large or larger. The real moments on plutonium, and their order, may be quite different, or they may vanish.", "Plutonium has no stable isotope, so this crystal is radioactive.", "r²SCAN can choose the wrong magnetic order, or give one to a crystal that really has none."], "caution": "Some of these results are doubtful; see the notes after them.", "structure": {"cell": {"a": 5.563, "c": 16.038}, "sites": [["Li", "6c", 0, 0, 0.3566], ["Li", "18f", 0.0229, 0.3765, 0.8761], ["Pu", "3a", 0, 0, 0], ["O", "18f", 0.0076, 0.3577, 0.7523]], "relaxed_in": "r²SCAN", "before_relaxation": {"source": "a calculated one from the Open Quantum Materials Database", "space_group": "R-3", "cell": {"a": 5.556, "c": 15.849}, "sites": [["Li", "6c", 0, 0, 0.3457], ["Li", "18f", 0.0173, 0.3707, 0.8763], ["Pu", "3a", 0, 0, 0], ["O", "18f", 0.006, 0.3495, 0.7513]]}}, "values": {"formation_energy_eV_per_atom": -2.285, "energy_above_hull_meV_per_atom": 16, "cohesive_energy_eV_per_atom": 4.48, "band_gap_eV": 1.13, "gap_is_direct": false, "least_direct_gap_eV": 1.25, "density_g_per_cm3": 4.59, "volume_Å3_per_atom": 9.55, "magnetic_order": "ferromagnetic", "kind_of_order_is_decided_in_this_method": false, "net_moment_μB_per_formula_unit": 4.0, "formation_energy_with_spin_orbit_eV_per_atom": -2.298, "band_gap_with_spin_orbit_eV": 1.19, "dimensions_of_bonding": 3, "is_polar": false, "nearest_neighbours_Å": {"Li–O": 1.88, "Pu–O": 2.24}, "neighbours": {"Li1": "6 O (3 at 2.09 and 3 at 2.63 Å) and 3 Li at 2.47 Å [LiO₆ octahedron, uneven bonds, angles 81 to 99°]", "Li2": "4 O at 1.88 to 2.02 Å [LiO₄ tetrahedron, angles 99 to 123°]", "Pu": "6 O at 2.24 Å [PuO₆ octahedron, angles 86 to 94°]", "O": "6 Li (5 at 1.88 to 2.09 and 1 at 2.63 Å) and 1 Pu at 2.24 Å"}, "shortest_distances_of_other_pairs_Å": {"Li–Li": 2.32, "Li–Pu": 2.84}, "lowest_mixture_of_other_formulas": [{"formula": "Li2O", "space_group": "Fm-3m", "share_of_atoms": 0.8, "formation_energy_eV_per_atom": -1.982, "structure_is_from": "the Materials Project"}, {"formula": "PuO2", "space_group": "Fm-3m", "share_of_atoms": 0.2, "formation_energy_eV_per_atom": -3.581, "structure_is_from": "the Materials Project"}], "energy_above_that_mixture_meV_per_atom": 16}, "measured": ["Measured: density 4.42 g/cm³ (hexagonal)."], "notes_on_the_results": {"notes": ["DFT reaches this structure both by itself and after a learned potential has taken the relaxation's first steps. No distortion of lower symmetry was looked for, except any that an order of spins or orbitals brings, so the crystal may be unstable against one.", "The lowest orders that were compared lie within 1 meV per magnetic atom of each other, so in this method the crystal would order only below about 10 K, if at all, unless other pairs of spins couple more strongly.", "Through its 6 O, Li1 shares edges with 9 Li and 3 Pu, and corners with 12 Li (Li–O–Li 120 to 164°). Through its 4 O, Li2 shares edges with 5 Li and 1 Pu, and corners with 10 Li (Li–O–Li 97 to 164°) and 2 Pu. Through its 6 O, Pu shares edges with 12 Li, and corners with 12 Li.", "The relaxed crystal is itself among the listed phases, one built by analogy with a form of Li₈CeO₆.", "The magnetic order is undecided, since the lowest states are too close to rank with confidence.", "The gap depends on the order: in r²SCAN and on the same k-points, another state, with opposed spins and no net moment, has a gap that is 0.09 eV wider.", "The band gap is indirect, from Γ to the zone-boundary point k = (0, 0, 1.5). Both edges of the gap belong to the majority spin. The least direct gap within one spin lies at the zone-boundary point k = (0, 0, 1.5). r²SCAN puts the filled 5f levels of plutonium too high and the empty ones too low, so the real gap may be much wider than r²SCAN's, as it was by 1.5 to 2 eV in our tests of three dioxides. Here k is in the reciprocal axes of the conventional cell."]}, "run_times": {"relaxation_and_ground_state": ["The learned potential PET-OMat, first guess at the structure, which DFT may not use (15 atoms): 8 s on 4 vCPUs (Intel Xeon).", "r²SCAN single point, 4 runs (spin-polarised): from 24 s (15 atoms, 4×4×4 k-mesh, light settings) to 55 s (30 atoms, 32 k-points, light settings) on 4 vCPUs (Intel Xeon), summing to 2.8 min.", "r²SCAN single point, 5 runs (spin-polarised): from 10 s (15 atoms, 320 k-points) to 57 s (30 atoms, 200 k-points) on 16 vCPUs, summing to 2.3 min.", "r²SCAN relaxation, 2 runs (15 atoms, spin-polarised, 7 steps): 28 s (50 k-points) and 44 s (4×4×4 k-mesh) on 16 vCPUs (Intel Xeon).", "r²SCAN single point with band energies, 3 runs (15 atoms, 400 k-points, spin-polarised): from 17 s (bands at 26 k-points) to 27 s (bands at 88 k-points) on 16 vCPUs (Intel Xeon), summing to 66 s.", "r²SCAN single point with band energies (15 atoms, 50 k-points, bands at 14 k-points, spin-polarised): 42 s on 4 vCPUs (Intel Xeon).", "r²SCAN+SOC single point with band energies (15 atoms, 50 k-points, bands at 14 k-points): 19 s on 16 vCPUs (AMD EPYC).", "Together these used 93 vCPU-minutes."]}}